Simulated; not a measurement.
{"formula": "Cd3Tl2Sb3", "space_group": "C2/m", "property": "orbital make-up of the electronic states", "method": {"name": "r²SCAN+rVV10, with Löwdin's projections of the states", "program": "our DFT code", "known_error": "In our tests on 61 crystals, our DFT code and VASP agreed within 0.05 eV on a centre and 1 point on a share nine times in ten, but another choice of orbitals often changes a share by 10 to 60% of itself, and typically moves a centre by 0.1 eV, or by 0.3 for an early metal's d and 0.7 for a metal's p."}, "notes": ["Our DFT code projects the states on free atoms' orbitals, made orthogonal by Löwdin's method, and our own script averages over energy, so counts and shares are approximate.", "A shell's centre is the mean energy of the middle 80% of its filled states, over all its element's atoms, and its marks are the means around their 10% and 90% points. Its count includes its share of the bonds, so a formally empty shell has one too.", "In our tests against measurement (in arXiv:1505.05245 and arXiv:2007.11150), r²SCAN put the d states of Zn and Cd 1.6 to 3.2 eV too high.", "Energies are from the valence-band top, and states are counted down to −17 eV. A shell may have gaps between its marks, so its centre is a mean and needn't be a level. Weight in a distant band can pull a mark far out, and the centre too.", "The shares of the highest filled and the lowest empty state are means over any states that are degenerate with them. Those within 0.3 eV can differ, since a flatter band nearby can outweigh that state.", "The rest of the states lies in shells that aren't named, such as most elements' outer s, or in no orbital, as between the atoms. At the lowest empty state it is so large that the named shells are a poor description. Most metals' empty p shells aren't projected on, so their neighbours' counts and shares take in part of that weight.", "These states are calculated without spin–orbit coupling, which would split Sb 5p and Tl 6p, and could mix or swap the make-up of the band edges.", "The remaining notes are on the crystal's structure and ground state.", "The ground state's band edges weren't searched for again with spin–orbit coupling, so its gap with that may be too wide. The ground state's two gaps alone don't show whether spin–orbit coupling has inverted the bands.", "With spin–orbit coupling a gap in r²SCAN+rVV10 is usually too narrow, unless the bands are inverted, so it needn't be nearer the real one than the gap without."], "caution": "The crystal's structure or ground state is in some doubt; see the notes after the results.", "structure": {"cell": {"a": 17.326, "b": 4.898, "c": 11.945, "beta": 112.95}, "sites": [["Cd", "4i", 0.0542, 0, 0.2746], ["Cd", "4i", 0.366, 0, 0.3383], ["Cd", "4i", 0.3948, 0, 0.9283], ["Tl", "4i", 0.1791, 0, 0.891], ["Tl", "4i", 0.3111, 0, 0.6077], ["Sb", "4i", 0.0876, 0, 0.5299], ["Sb", "4i", 0.19, 0, 0.1862], ["Sb", "4i", 0.4661, 0, 0.186]], "relaxed_in": "r²SCAN+rVV10", "starting_structure": "a calculated one from the Materials Project"}, "values": {"filled_shells": {"Cd 4d": {"electrons_per_atom": 10.0, "centre_eV": -8.97, "lower_mark_eV": -9.4, "upper_mark_eV": -8.6}, "Tl 6s": {"electrons_per_atom": 1.9, "centre_eV": -5.51, "lower_mark_eV": -8.0, "upper_mark_eV": -1.9}, "Tl 6p": {"electrons_per_atom": 1.4, "centre_eV": null, "lower_mark_eV": null, "upper_mark_eV": -1.1}, "Sb 5s": {"electrons_per_atom": 1.7, "centre_eV": -9.05, "lower_mark_eV": -10.7, "upper_mark_eV": -4.7}, "Sb 5p": {"electrons_per_atom": 4.0, "centre_eV": -2.25, "lower_mark_eV": -5.9, "upper_mark_eV": -0.6}}, "shares_within_0.3_eV_of_the_valence_band_top_percent": {"Sb 5p": 82, "Tl 6s": 4, "Tl 6p": 4, "Cd 4d": 2, "Sb 5s": 1, "the rest": 7}, "shares_within_0.3_eV_of_the_conduction_band_bottom_percent": {"Tl 6p": 38, "Sb 5p": 22, "Sb 5s": 14, "Tl 6s": 2, "Cd 4d": 1, "the rest": 24}, "shares_of_the_highest_filled_state_percent": {"Sb 5p": 79, "Tl 6p": 4, "Cd 4d": 3, "Tl 6s": 2, "Sb 5s": 1, "the rest": 12}, "shares_of_the_lowest_empty_state_percent": {"Tl 6p": 20, "Sb 5p": 19, "Sb 5s": 17, "Tl 6s": 1, "Cd 4d": 1, "the rest": 42}}, "ground_state": {"method": "r²SCAN+rVV10", "program": "our DFT code", "energy_above_hull_meV_per_atom": 0, "magnetic_order": "none"}, "notes_on_the_results": {"notes": ["Part of Tl 6p lies far down, among the s bands, which pull its lower mark down to −9.6 eV, and can pull its centre too, which comes out at −3.93 eV, so neither is given as a value.", "The remaining notes are on the crystal's structure and ground state.", "In r²SCAN+rVV10, a gap as narrow as this crystal's is often half the real one, or less."]}, "run_times": {"this_property": ["Our DFT code, r²SCAN+rVV10 single point with density of states (16 atoms, 108 k-points, 720-point k-mesh for the density of states): 2.7 min on 16 vCPUs (AMD EPYC)."]}}